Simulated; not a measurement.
{"step": "CH3CHOH* → CH2CHOH* + H*", "face": "Pt(111)", "about": "Part of a network of reactions for the thermal atomic layer deposition of Pt on itself. The slab was cut from the crystal at rev-vdW-DF2's lattice (a = 3.954 Å), and is 6.8 Å thick, with its lowest 50% of atoms held. In rev-vdW-DF2's tests of this slab with Cl, CO and an adatom, a finer k-mesh than the energies' moved an energy of adsorption by up to 0.02 eV (1.5%), a wider cell (where the site was the same) by 0.03 eV (1.7%), and more held layers by 0.04 eV (2.7%), where the percentages are of those energies' mean size.", "method": "Plane-wave PAW DFT in our DFT code. rev-vdW-DF2 made the structures and vibrations, from starts that learned potentials proposed, and r²SCAN+rVV10, optB88-vdW and RPBE are single points on those structures. optB88-vdW is close kin to rev-vdW-DF2, so their agreement shows little, and RPBE has no dispersion, so it binds large fragments too weakly. A star marks what is adsorbed. Each fragment is alone in its cell on a clean face, where a film that grows is crowded and rough. Energies are electronic, with no zero-point energy unless they say so. The slab is Pt76, with its lowest 38 atoms held, in a cell of 1.29 nm² by 25 Å, with a dipole correction. Its k-mesh is 2×2 shifted for structures and 3×3 shifted for energies, which are extrapolated from a Gaussian smearing of 0.2 eV. Each energy had a search for lower electronic states. rev-vdW-DF2's also tested for a magnet, and the other methods have spin only where it found one. Wavenumbers are with the slab held still, so by the reduced mass the stretch of a bond to one of its atoms is too low, by up to about half where that atom is much the lighter. Reactants and products are each at their lowest found, and apart, from runs that aren't among those timed here. Atoms count as bonded within 1.22 times the sum of their covalent radii plus 0.1 Å, and hollows of different stacking aren't told apart.", "search": "The learned potential PET-MAD began 18 scans and 40 guesses with the bonds half made, and refined the lowest, which it also tried at 24 other places. Another learned potential climbed from 32 copies of the lowest tops. DFT tried 4 of the lowest paths, and a lower one may exist. Moves between sites and conformers are taken to be faster than the step. One calculator jumped between all these structures, which is the likely cause of any warning on its trajectory's energy.", "known_errors": ["Against 15 barriers of small molecules on Ru, Rh, Ir and NiAl, derived from measurements (three are those of functionals that match molecular beams, one of them RPBE), the mean absolute error was 0.41 eV (46% of the mean size) in rev-vdW-DF2, 0.50 (55%) in r²SCAN+rVV10, 0.35 (39%) in optB88-vdW and 0.16 (18%) in RPBE. On average rev-vdW-DF2 put the 7 from the gas 0.56 eV (77%) too low, the 5 splittings on the surface 0.29 eV (31%) too low and the 3 recombinations 0.28 eV (22%) too high. In rev-vdW-DF2, 29 differences between them of over 0.2 eV (0.87 on average) were 58% off, and 86% had the right sign. So rev-vdW-DF2 missed our pass mark (0.2 eV and 25%, with differences under 50% off and 85% right in sign). RPBE met it. Trends between faces are barely tested. No measured case had a halogen, a precursor or a large ligand, or was on Mo or a silicide.", "A random 162 steps were searched again on PET-MAD alone, about three times as hard and from another seed. In rev-vdW-DF2 its top was over 0.1 eV lower (about 14% of a typical barrier) in 24, and that much higher in 11. Only 10 of the lower ones were converged saddles that lead to the products, and those were at most 0.5 eV lower.", "As a test of the program alone, VASP made r²SCAN+rVV10 single points on the same structures for 1099 steps of smaller fragments without spin. Its barriers differed from our DFT code's by a mean 0.004 eV (0.6% of their mean size), and by at most 0.03."], "outcome": "The top is a saddle that was converged on DFT's forces, with a negative curvature along its mode. DFT relaxations from its two sides gave the structures before and after it. Those could stop at 0.05 eV/Å, so either may be a shelf and no true minimum.", "top_above_the_reactants_eV": {"rev-vdW-DF2": 0.73, "r²SCAN+rVV10": 0.67, "optB88-vdW": 0.86, "RPBE": 0.95, "range": "0.28 eV, 35% of their mean size (0.19 eV without RPBE)"}, "reaction_energy_eV": {"rev-vdW-DF2": -0.17, "r²SCAN+rVV10": -0.3, "optB88-vdW": -0.05, "RPBE": 0.04, "range": "0.34 eV, 243% of their mean size (0.25 eV without RPBE)", "signs": "differ, but only by RPBE's"}, "rates": {"about": "By transition-state theory, at kT/h over the highest in free energy of the top and the two sides, with no tunnelling, diffusion or count of equivalent paths. Where two fragments meet, a constant is per site, and is to be multiplied by both coverages. The adsorbate's atoms vibrate harmonically on a rigid slab, with imaginary modes and those under 50 cm⁻¹ raised to that, which understates the entropy of what is loosely bound.", "°C": [200, 300, 400], "forward": {"rev-vdW-DF2_zero_point_change_to_the_top_eV": -0.14, "rev-vdW-DF2_prefactor_over_the_top_at_300_°C_per_s": "2.1e+12", "log10_rate_constant_per_s": {"rev-vdW-DF2": [6.0, 7.1, 7.9], "r²SCAN+rVV10": [6.6, 7.7, 8.4], "optB88-vdW": [4.6, 6.0, 7.0], "RPBE": [3.7, 5.2, 6.3], "range": [2.9, 2.5, 2.1], "range_without_RPBE": [2.0, 1.7, 1.4]}}, "backward": {"rev-vdW-DF2_zero_point_change_to_the_top_eV": 0.01, "rev-vdW-DF2_prefactor_over_the_top_at_300_°C_per_s": "1.2e+13", "log10_rate_constant_per_s": {"rev-vdW-DF2": [3.3, 5.1, 6.3], "r²SCAN+rVV10": [2.6, 4.4, 5.8], "optB88-vdW": [3.2, 5.0, 6.2], "RPBE": [3.3, 5.0, 6.3], "range": [0.7, 0.7, 0.5], "range_without_RPBE": [0.7, 0.7, 0.5]}}}, "in_rev-vdW-DF2": {"apart": {"CH3CHOH*": "C to 1 Pt", "CH2CHOH*": "C to 1 Pt (×2)", "H*": "H to 3 Pt"}, "along_the_path": {"before": {"eV_against_the_top_on_the_structures_mesh": -0.74, "parting_C1–H2_Å": 1.1, "bonded": "C to 1 Pt"}, "top": {"eV_against_the_top_on_the_structures_mesh": 0.0, "parting_C1–H2_Å": 1.55, "bonded": "C to 1 Pt (×2); H to 1 Pt"}, "after": {"eV_against_the_top_on_the_structures_mesh": -0.82, "parting_C1–H2_Å": 2.78, "bonded": "C to 1 Pt (×2); H to 3 Pt"}}, "at_the_top": {"bonds_to_the_slab_Å": {"C1–Pt(s)": [2.27], "H2–Pt(s)": [1.61], "C5–Pt(s)": [2.1]}, "own_bonds_Å": {"C1–H3": 1.09, "C1–H4": 1.1, "C1–C5": 1.49, "C5–H6": 1.11, "C5–O7": 1.39, "O7–H8": 0.98}, "bader_charge_e": 0.24, "bader_charges_e": {"C1": -0.08, "H2": 0.1, "H3": 0.08, "H4": 0.08, "C5": 0.49, "H6": 0.07, "O7": -1.05, "H8": 0.56}, "work_function_eV": {"clean": 5.95, "with_it": 5.32}, "d_band_centre_of_the_bonded_atoms_when_clean_eV": -2.18, "largest_move_of_a_slab_atom_Å": 0.17, "wavenumbers_cm-1": "822i 53 108 165 238 265 391 431 467 574 788 888 955 1034 1124 1145 1202 1319 1383 2043 2897 2938 3059 3522", "structure_Å": "C1 0.00 0.00 2.30; H2 0.70 1.18 1.58; H3 -1.08 0.08 2.43; H4 0.52 0.53 3.12; C5 0.50 -1.40 2.17; H6 -0.19 -2.14 2.60; O7 1.79 -1.48 2.69; H8 2.17 -2.36 2.48; Pt(s) 0.10 0.75 0.16; Pt(s) 0.44 -2.00 0.16"}}, "run_times": ["a search for a fragment's poses with the learned potential PET-MAD (84 atoms): 477 s on 16 vCPUs (Intel Xeon).", "a search for a step's saddles with the learned potential PET-MAD (84 atoms): 570 s on 16 vCPUs (Intel Xeon).", "rev-vdW-DF2 search for a saddle and its ends in our DFT code, with the learned potential PET-MAD choosing the steps, 2 runs (84 atoms): 1,222 to 1,426 s each on 16 vCPUs (AMD EPYC, Intel Xeon).", "rev-vdW-DF2 relaxation of a slab in our DFT code (76 atoms): 85 s on 16 vCPUs (Intel Xeon).", "rev-vdW-DF2 single point on a slab in our DFT code, with a search for lower electronic states, 3 runs (76 to 84 atoms): 26 to 609 s each on 16 vCPUs (AMD EPYC, Intel Xeon).", "r²SCAN+rVV10 single point on a slab in our DFT code, with a search for lower electronic states, 2 runs (76 to 84 atoms): 201 to 212 s each on 16 vCPUs (AMD EPYC).", "optB88-vdW single point on a slab in our DFT code, with a search for lower electronic states, 2 runs (76 to 84 atoms): 106 to 133 s each on 16 vCPUs (AMD EPYC, Intel Xeon).", "RPBE single point on a slab in our DFT code, with a search for lower electronic states, 2 runs (76 to 84 atoms): 88 to 96 s each on 16 vCPUs (AMD EPYC, Intel Xeon).", "searches for saddles and their ends with a learned potential, and not DFT (84 atoms): 17 s on one shared H100.", "rev-vdW-DF2 force constants of an adsorbate by finite differences in our DFT code, 2 runs (84 atoms): 533 to 1,509 s each on 16 vCPUs (AMD EPYC, Intel Xeon)."]}